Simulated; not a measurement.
{"formula": "La5Si3", "space_group": "I4/mcm", "property": "relaxed structure and ground state", "method": {"name": "PBE+D3", "program": "dft", "in_general": "The crystal is relaxed with density functional theory in a plane-wave PAW code, using PBE+D3, with spin. That is PBE, a GGA functional, with the D3(BJ) correction for dispersion forces. DFT starts from a learned potential's guess (PET-MAD or PET-OMat) where that lies near the starting structure, and from the starting structure too where the guess goes far. A few collinear magnetic orders are tried wherever a moment survives, and the relaxation keeps the starting symmetry unless such an order lowers it. All this is at 0 K, for perfectly ordered crystals, without zero-point energy, spin–orbit coupling or a Hubbard U."}, "values": {"volume_Å3_per_atom": 26.66, "density_g_per_cm3": 6.06, "formation_energy_eV_per_atom": -0.64, "band_gap_eV": 0.0, "magnetic_order": "none"}, "structure": {"cell": {"a": 7.925, "c": 13.581}, "sites": [["La", "4c", 0, 0, 0], ["La", "16l", 0.179, 0.679, 0.1488], ["Si", "4a", 0, 0, 0.25], ["Si", "8h", 0.3872, 0.8872, 0]], "relaxed_in": "PBE+D3", "starting_structure": "a measured one from the Crystallography Open Database", "before_relaxation": {"space_group": "I4/mcm", "cell": {"a": 7.976, "c": 14.107}, "sites": [["La", "4c", 0, 0, 0], ["La", "16l", 0.1769, 0.6769, 0.1466], ["Si", "4a", 0, 0, 0.25], ["Si", "8h", 0.3865, 0.8865, 0]]}}, "measured": ["Measured at an unlisted temperature: a = 7.976 Å and c = 14.107 Å (Gout et al., Journal of Alloys and Compounds 338, 153, 2002; COD 1531377). The relaxed volume is 5.0% smaller. In the measured cell, the relaxed fractional coordinates put every atom within 0.04 Å of its measured place."], "notes_on_the_results": {"notes": ["Relaxed La₅Si₃: space group I4/mcm, 16 atoms in the primitive cell, 26.66 Å³ per atom, 6.06 g/cm³", "Neighbours: La1 has 6 Si (4 at 3.20 and 2 at 3.40 Å) and 8 La at 3.55 Å. La2 has 5 Si (1 at 3.09, 2 at 3.12 and 2 at 3.22 Å) and 11 La at 3.18 to 4.12 Å. Si1 has 10 La (8 at 3.22 and 2 at 3.40 Å). Si2 has 1 Si at 2.53 Å and 8 La (2 at 3.09, 4 at 3.12 and 2 at 3.20 Å).", "Formation energy: −0.640 eV per atom, from double hcp La (space group P6_3/mmc) and Si (space group Fd-3m).", "Magnetism: no moments. No lower state came from starting with parallel or opposed spins.", "Band gap (PBE+D3): none, so it is a metal. The density of states at the Fermi level, averaged over about 0.1 eV, is 0.97 per eV per atom."]}, "run_times": {"this_calculation": ["PBE+D3 single point, 9 runs (16 atoms): from 15 s (3×3×3 k-mesh, spin-polarised) to 77 s (75 k-points, spin-polarised, light settings) on 4 vCPUs, summing to 6.7 min.", "PBE+D3 single point, 2 runs (spin-polarised, light settings): 13 s (16 atoms, 75 k-points) and 23 s (32 atoms, 64 k-points) on 16 vCPUs.", "PBE+D3 relaxation (16 atoms, 5×5×5 k-mesh, 6 steps): 13 s on 16 vCPUs (Intel Xeon).", "PBE+D3 single point with band energies (16 atoms, 5×5×5 k-mesh, bands at 70 k-points): 22 s on 16 vCPUs (Intel Xeon).", "s-dftd3, D3 dispersion energies at several volumes (16 atoms): 2 s on 4 vCPUs (AMD EPYC).", "Together these used 46 vCPU-minutes."]}}